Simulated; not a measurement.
{"formula": "LiFeAlF6", "space_group": "P4_2nm", "property": "refractive index and optical absorption", "method": {"name": "r²SCAN+U by independent particles, moved to HSE06's gap, without excitons, local fields, phonons or spin–orbit coupling", "program": "dft", "known_error": "We have no test on magnets, and in our tests on 54 other crystals with direct gaps over 1.2 eV, it missed the refractive index measured below the gap by 3% on average."}, "notes": ["In a magnet one shift for all transitions is crude, and those within an ion's own shell, which colour many such crystals, are missing.", "The onsets share the error of HSE06's gap. In our tests on 44 magnetic insulators of 3d metals, HSE06 missed the measured gap, mostly an edge of absorption, by 0.7 eV on average, and was usually too wide.", "Coordinates of k are in the reciprocal axes of the conventional cell.", "The remaining notes are on the crystal's structure and ground state.", "In our tests on five chlorides and bromides, the gap in r²SCAN with a U was up to 1.5 eV too narrow. We have tested no fluoride, whose gap may be several eV too narrow.", "r²SCAN+U can choose the wrong magnetic order, or give one to a crystal that really has none."], "caution": "The crystal's structure or ground state is in some doubt; see the notes after the results.", "values": {"refractive_index_at_long_wavelengths": 1.44, "electronic_permittivity": 2.08, "refractive_index_at_589_nm": 1.45, "refractive_index_at_589_nm_by_polarisation": {"across c": 1.45, "along c": 1.46}, "birefringence_at_long_wavelengths": 0.014, "birefringence_at_589_nm": 0.015, "abbe_number": 98, "onset_of_direct_absorption_at_1_per_μm_eV": 7.92, "onset_above_band_gap_eV": 3.52, "onset_of_direct_absorption_at_10_per_μm_eV": 8.6, "direct_absorption_at_589_nm_per_μm": 0, "efficiency_of_an_ideal_solar_cell_0.5_μm_thick_by_direct_absorption_percent": 0.0}, "structure": {"cell": {"a": 4.573, "c": 9.033}, "sites": [["Li", "2a", 0, 0, 0], ["Fe", "2a", 0, 0, 0.3276], ["Al", "2a", 0, 0, 0.6616], ["F", "4c", 0.1881, 0.1881, 0.8126], ["F", "4c", 0.1924, 0.1924, 0.5154], ["F", "4c", 0.2212, 0.2212, 0.1588]], "relaxed_in": "r²SCAN+U (U = 2.5 eV on Fe)", "starting_structure": "a calculated one from the Alexandria database"}, "ground_state": {"method": "r²SCAN+U", "program": "dft", "energy_above_hull_meV_per_atom": 0, "magnetic_order": "ferromagnetic", "kind_of_order_is_decided_in_this_method": false}, "notes_on_the_results": {"notes": ["Every transition is moved up by 0.78 eV, which makes the least direct gap 4.42 eV, as in HSE06. That is also its band gap, to within 0.02 eV.", "The transition across r²SCAN+U's least direct gap, at a point near k = (0.35, 0.35, 0.5), is forbidden or nearly so: its Kane energy 2|p|²/m is under 0.01 eV. No transition at that point up to 3.0 eV higher has a mean Kane energy of 1 eV.", "Direct absorption that is under 1 per μm, but can still matter in a thick piece, begins at the least direct gap of 4.42 eV.", "Up to 11 eV, the mean ε₂, smoothed by 0.1 eV, has a peak of 1.3 at 10.6 eV.", "The remaining notes are on the crystal's structure and ground state.", "The magnetic order is undecided, since the lowest states are too close to rank with confidence."]}, "run_times": {"this_property": ["HSE06 single point with band energies (18 atoms, 32 k-points, bands at 2 k-points, spin-polarised): 45 s on 16 vCPUs (Intel Xeon).", "r²SCAN+U single point with independent-particle optics (18 atoms, 192 k-points, 48-point k-mesh for the optics, 124 bands, k·p interpolation between the k-points, spin-polarised): 2.4 min on 4 vCPUs (Intel Xeon).", "r²SCAN+U single point with independent-particle optics (18 atoms, 192 k-points, 1 k-point for the optics, 39 empty bands, spin-polarised): 2.2 min on 4 vCPUs (Intel Xeon).", "Together these used 30 vCPU-minutes."]}}